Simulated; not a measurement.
{"formula": "Ta5Mn24", "space_group": "I-43m", "property": "orbital make-up of the electronic states", "method": {"name": "r²SCAN, with Löwdin's projections of the states", "program": "our DFT code", "known_error": "In our tests on 61 crystals, our DFT code and VASP agreed within 0.05 eV on a centre and 1 point on a share nine times in ten, but another choice of orbitals often changes a share by 10 to 60% of itself, and typically moves a centre by 0.1 eV, or by 0.3 for an early metal's d and 0.7 for a metal's p."}, "notes": ["Our DFT code projects the states on free atoms' orbitals, made orthogonal by Löwdin's method, and our own script averages over energy, so counts and shares are approximate.", "A shell's centre is the mean energy of the middle 80% of its filled states, over all its element's atoms, and its marks are the means around their 10% and 90% points. Its count includes its share of the bonds, so a formally empty shell has one too.", "Energies are from the Fermi level, and states are counted down to −12 eV, or −17 for Ta 5d. A shell may have gaps between its marks, so its centre is a mean and needn't be a level. Weight in a distant band can pull a mark far out, and the centre too.", "Densities of states are of both spins, and are converged to about 5%, except beside narrow peaks and in dips. Those at the Fermi level are averaged over about 0.1 eV, so beside a steep edge they take in its tail.", "The rest of the states lies in shells that aren't named, such as most elements' outer s, or in no orbital, as between the atoms. Most metals' empty p shells aren't projected on, so their neighbours' counts and shares take in part of that weight.", "These states are calculated without spin–orbit coupling, which would split Ta 5d.", "The remaining notes are on the crystal's structure and ground state.", "r²SCAN can give a metal moments that are too large, or that the real one lacks, and can choose the wrong order.", "r²SCAN's large moments on Mn made several metals' volumes over 5% too large in our tests."], "caution": "The crystal's structure or ground state is in some doubt; see the notes after the results.", "values": {"filled_shells": {"Ta 5d": {"electrons_per_atom": 4.3, "centre_eV": -2.2, "lower_mark_eV": -4.6, "upper_mark_eV": -0.4}, "Mn 3d": {"electrons_per_atom": 5.7, "centre_eV": -2.92, "lower_mark_eV": -4.4, "upper_mark_eV": -0.9}}, "states_at_the_fermi_level_per_eV_per_atom": 0.73, "mean_states_per_eV_per_atom_in_ranges_from_the_fermi_level": {"−1.5 to 0 eV": 0.87, "−0.3 to 0 eV": 0.84, "0 to 0.3 eV": 0.86, "0 to 1.5 eV": 1.06}, "shares_at_the_fermi_level_percent": {"Mn 3d": 65, "Ta 5d": 17, "the rest": 18}, "states_at_the_fermi_level_per_eV_per_atom_of_its_element": {"Ta 5d": 0.73, "Mn 3d": 0.57}}, "structure": {"cell": {"a": 9.361}, "sites": [["Ta", "2a", 0, 0, 0], ["Ta", "8c", 0.1821, 0.1821, 0.1821], ["Mn", "24g", 0.0907, 0.0907, 0.7199], ["Mn", "24g", 0.1414, 0.1414, 0.4691]], "relaxed_in": "r²SCAN", "starting_structure": "a calculated one from the Alexandria database"}, "ground_state": {"method": "r²SCAN", "program": "our DFT code", "energy_above_hull_meV_per_atom": 57, "magnetic_order": "antiferromagnetic"}, "notes_on_the_results": {"notes": ["Within 1.5 eV of the Fermi level the density of states, per eV and atom and averaged over about 0.1 eV, is highest (1.28) at +0.75 eV. Within 1.5 eV of the Fermi level it is lowest (0.69) at +0.10 eV.", "The remaining notes are on the crystal's structure and ground state.", "In its magnetic order, a distortion strains the crystal by up to 0.5% and shifts atoms by up to 0.06 Å, which is averaged out in the structure that is given."]}, "run_times": {"this_property": ["Our DFT code, r²SCAN single point with density of states (29 atoms, 6×6×6 k-mesh, 10×10×10 k-mesh for the density of states, spin-polarised): 37 min on 16 vCPUs (Intel Xeon)."]}}